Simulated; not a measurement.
{"film": "amorphous Ga₂O₃", "defect": "an oxygen vacancy", "method": "Plane-wave PAW DFT in VASP 6.6.1, with the potentials In_d, Ga_d_GW, Zn, O and H, at 450 eV, in a periodic amorphous cell of about 72 metal atoms, made self-consistent at the one k-point (¼, ¼, ¼). Each run begins with a rough one in PBEsol, which in a charged cell gives a BRMIX warning, as it starts from neutral atoms. Every run is a single point at a structure that r²SCAN relaxed in our DFT code, in a cell that a learned potential had quenched. A defect's structure is a minimum from a search about one site. It needn't be the lowest there, nor its charge the stable one. The cell has one defect for about 100 O, and a uniform background cancels any charge. Its O are matched to the perfect film's by the least movement, which also names any vacant site, and a distance from the defect is from the nearest of that site and its H. r²SCAN and LAK are meta-GGAs, and HSE06 is a screened hybrid. A quadrupole coupling, as NMR sees it, is C_Q = eQV_zz/h, where V_zz is the largest principal value in size of the electric field gradient at the nucleus, with the atoms at rest and no spin. η is that tensor's asymmetry, from 0 to 1, and near 1 the sign of C_Q means little. Q is 2.85783 for ²H, −25.58 for ¹⁷O, 772 for ¹¹⁵In, 107 for ⁷¹Ga and 122 for ⁶⁷Zn, in mb (Pyykkö, Mol. Phys. 116, 1328, 2018), the last good to 8%. The cores are frozen, so their polarisation is left out. The atoms described are any H, any hydroxyl's O, the nearest metal to any H on metal and, where electrons are trapped, the nearby metal or pair of metals whose spheres gain most s electrons in r²SCAN. Beside an H, those must also match the metals that hold the electrons in our DFT code. If that leaves no O or no metal, the most changed one is added, which is that within 4 Å whose 1s level the defect moves most, up or down. In, Ga and Zn count as bonded to O within 2.65, 2.35 and 2.5 Å, and to H within 2.45, 2.2 and 2.25, and H to O within 1.3.", "film's_making": "The film is modelled by 8 cubic, periodic and stoichiometric cells of 180 atoms, with no surface and no hydrogen of their own. A learned potential cooled each from a melt, at 10 K/ps from 1,900 to 700 K, at no pressure. r²SCAN relaxed the cells to zero pressure, though a cube keeps a shear stress of about 1 GPa, and aged them: it put a vacancy (neutral, and +2) or a proton at each O, or a hydride beside each metal atom, relaxed, undid that and relaxed again, and kept any form that was over 0.04 eV lower with no O–O or metal–metal bond. A wider search can still find lower ones. A sputtered or ALD film isn't made so, and its structure may differ.", "known_errors": "Against PySCF's r²SCAN with all electrons in 11 small molecules, the gradients at In, Ga and Zn were on average 10 to 12% too small with the usual potentials, and 2 to 4% with semicore ones, which free the next s and p shells. With either they were about 4% too small at O, and 3% too large at H. In four cells of amorphous InGaZnO₄, semicore potentials raised In's by 10%, Ga's by 9% and Zn's by 4%. No value here is corrected for that. In five defects' cells with the usual potentials, a cutoff of 600 eV or four k-points moved an element's in r²SCAN by under 1% on average. No larger cell was tried, and no second code has repeated a film.", "lab_check": "Against seven measured couplings of Zn, Ga and O in crystalline oxides and hydroxides, r²SCAN's median miss was 20%, which misses our bar of 15%, LAK's 20% and HSE06's 18%. r²SCAN's were 20 to 26% too small at three Ga, 43% at the one Zn, and up to 17% too large at three O. With semicore potentials, which we tried afterwards, its median miss was 18%. We found none at In or H, or in a film.", "series": "Quadrupole couplings: oxygen vacancies in amorphous Ga₂O₃", "cell": {"name": "cell 8, site 156", "atoms_with_no_defect": "Ga72 O108", "side_Å": 12.96, "film's_density_g/cm³": 5.26}, "charge": "+2", "metals_about_the_vacant_site_in_the_perfect_film": "Ga3", "atoms_within_4_Å_of_the_defect_or_described_below,_by_their_numbers_in_this_cell,_xyz_in_Å": "the vacant site: 0.00 0.00 0.00; Ga 56: -0.41 -0.75 -1.17; O 151: 1.01 -1.22 -0.11; Ga 58: 0.56 -0.88 1.69; O 102: -1.96 -0.75 -0.03; Ga 18: 1.27 1.88 0.29; O 175: -0.36 2.37 -0.30; O 123: -0.54 0.50 2.32; O 98: 1.98 0.59 1.46; O 135: -0.16 0.52 -2.48; Ga 12: -2.21 0.23 1.56; O 110: 2.44 1.22 -1.03; O 173: -0.87 -2.23 1.73; O 95: -0.64 -2.40 -2.04; Ga 3: -0.50 2.50 -2.11; Ga 67: -2.33 -2.65 0.53; O 161: 1.71 -2.25 2.26; Ga 20: 2.41 -2.68 0.58; Ga 68: 3.66 0.32 0.00; O 109: -2.97 1.82 1.19", "nuclei": [{"nucleus": "¹⁷O of atom 151", "is": "the most changed O within 4 Å", "neighbours_(and_how_many_O_each_metal_has)": "Ga at 1.83 Å (4 O), Ga at 1.89 Å (5 O), Ga at 2.14 Å (5 O)", "from_the_defect_Å": 1.59, "in_the_perfect_film": "Ga at 1.90 Å (4 O), Ga at 1.90 Å (4 O), Ga at 1.98 Å (5 O)", "moved_from_there_Å": 1.58, "in_the_perfect_film_in_r²SCAN": {"C_Q_MHz": 5.51, "η": 0.49}, "C_Q_MHz": {"r²SCAN": 6.23, "LAK": 6.0, "HSE06": 6.33}, "η": {"r²SCAN": 0.56, "LAK": 0.55, "HSE06": 0.56}}, {"nucleus": "⁷¹Ga of atom 67", "is": "the most changed metal within 4 Å", "neighbours": "O at 1.90, 1.90, 1.93, 2.01 and 2.03 Å; nearest metal Ga at 2.86 Å", "from_the_defect_Å": 3.57, "in_the_perfect_film": "O at 1.87, 1.90, 1.91, 1.92 and 2.05 Å; nearest metal Ga at 2.82 Å", "moved_from_there_Å": 0.19, "in_the_perfect_film_in_r²SCAN": {"C_Q_MHz": 9.2, "η": 0.44}, "C_Q_MHz": {"r²SCAN": -17.8, "LAK": -18.0, "HSE06": -18.3}, "η": {"r²SCAN": 0.89, "LAK": 0.87, "HSE06": 0.87}}], "other_atoms_within_4_Å": {"columns": "the atom (and its neighbours), its distance from the defect in Å, C_Q in MHz in the perfect film in r²SCAN, the same here in r²SCAN, LAK and HSE06, and η here in r²SCAN", "rows": ["Ga 56 (4 O) 1.45 21.3 -16.3 -16.3 -16.9 0.50", "Ga 58 (5 O) 1.99 12.5 -16.2 -16.4 -16.9 0.67", "O 102 (Ga3) 2.09 4.19 5.76 5.46 5.89 0.64", "Ga 18 (4 O, was 5 O) 2.28 21.7 -24.0 -24.0 -25.3 0.61", "O 175 (Ga2, was Ga3) 2.41 5.94 -5.26 -5.07 -5.41 0.71", "O 123 (Ga3) 2.44 6.72 6.24 5.89 6.43 0.17", "O 98 (Ga4) 2.53 2.23 -3.63 -3.53 -3.71 0.98", "O 135 (Ga3) 2.54 5.19 5.13 4.79 5.28 0.91", "Ga 12 (4 O) 2.71 15.7 -8.0 -7.9 -8.2 0.47", "O 110 (Ga3) 2.92 4.68 5.21 4.85 5.40 0.25", "O 173 (Ga3) 2.96 5.13 4.95 4.61 5.12 0.19", "O 95 (Ga3) 3.21 5.31 4.77 4.40 4.98 0.82", "Ga 3 (5 O) 3.31 -19.4 -18.3 -18.4 -19.1 0.69", "O 161 (Ga3) 3.62 5.56 4.44 4.24 4.58 0.20", "Ga 20 (5 O) 3.65 10.7 -15.4 -15.5 -15.9 0.84", "Ga 68 (5 O) 3.67 16.1 17.9 18.1 18.5 0.49", "O 109 (Ga3) 3.68 5.16 5.58 5.11 5.78 0.22"]}, "run_times": ["r²SCAN ground state, with core levels and field gradients, in VASP, 2 runs (179 to 180 atoms): 736 to 787 s each on 16 vCPUs (AMD EPYC).", "LAK ground state, with core levels and field gradients, in VASP (179 atoms): 722 s on 16 vCPUs (AMD EPYC).", "HSE06 ground state, with core levels and field gradients, in VASP (179 atoms): 2,917 s on 16 vCPUs (AMD EPYC)."]}